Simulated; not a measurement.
{"formula": "BaCuCrSe3", "space_group": "Cmcm", "property": "band gap", "method": {"name": "HSE06, without phonons or spin–orbit coupling", "program": "dft", "known_error": "In our tests on 44 magnetic insulators of 3d metals, HSE06 missed the measured gap, mostly an edge of absorption, by 0.7 eV on average, and was usually too wide."}, "notes": ["The least direct gap is taken within one spin.", "HSE06's band edges were sought on its k-mesh, at points where the ground state's bands lie at or near their edges, and where its own levels pointed to a narrower gap. So a place that symmetry doesn't fix is usually taken from those bands, and is only rough.", "HSE06 can open a false gap in a magnetic chalcogenide, pnictide or intermetallic compound of V, Cr, Fe, Co or Ni that is really a metal, or make a real gap far too wide: in one of our tests three times the measured one.", "Coordinates of k are in the reciprocal axes of the conventional cell.", "The remaining notes are on the crystal's structure and ground state.", "r²SCAN can give a metal moments that are too large, or that the real one lacks, and can choose the wrong order."], "caution": "The crystal's structure or ground state is in some doubt; see the notes after the results.", "structure": {"cell": {"a": 4.003, "b": 13.635, "c": 10.025}, "sites": [["Ba", "4c", 0, 0.2474, 0.25], ["Cu", "4c", 0, 0.5339, 0.25], ["Cr", "4a", 0, 0, 0], ["Se", "4c", 0, 0.9362, 0.25], ["Se", "8f", 0, 0.377, 0.5433]], "relaxed_in": "r²SCAN", "starting_structure": "a calculated one from the Open Quantum Materials Database"}, "values": {"band_gap_eV": 0.24, "gap_type": "indirect", "valence_top_at": "Γ", "conduction_bottom_at": "near k = (0.44, 1, 0)", "least_direct_gap_eV": 0.59, "least_direct_gap_at": "Γ"}, "ground_state": {"method": "r²SCAN", "program": "dft", "energy_above_hull_meV_per_atom": 37, "band_gap_eV": 0.0, "magnetic_order": "ferromagnetic", "kind_of_order_is_decided_in_this_method": false}, "notes_on_the_results": {"notes": ["Both edges belong to the majority spin.", "The remaining notes are on the crystal's structure and ground state.", "The magnetic order is undecided, since the lowest states are too close to rank with confidence.", "The ground state's bands, in r²SCAN, touch or overlap only slightly, and that functional can close a real gap."]}, "run_times": {"this_property": ["HSE06 single point with band energies, 2 runs (12 atoms, 81 k-points, bands at 5 k-points, spin-polarised): 83 to 84 s each on 16 vCPUs (AMD EPYC).", "HSE06 single point with band energies (12 atoms, 81 k-points, bands at 5 k-points, spin-polarised): 46 s on 32 vCPUs (AMD EPYC).", "PBEsol+U single point, 2 runs (12 atoms, 12 k-points, spin-polarised): 8 s each on 4 vCPUs (AMD EPYC).", "PBEsol+U search for the lowest filling of the orbitals (12 atoms, 12 k-points, spin-polarised, light settings): 11 s on 4 vCPUs (AMD EPYC).", "Together these used 71 vCPU-minutes."]}}